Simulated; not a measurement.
{"formula": "BaFe2Se3", "space_group": "Pnma", "property": "sound speeds, the Debye temperature, and rough estimates of the thermal conductivity", "method": {"name": "Christoffel's equation for sound, starting from the crystal as relaxed in PBEsol", "program": "dft", "run_in": "PBEsol", "by_quantity": ["Debye temperature, longitudinal speed of sound, transverse speed of sound: PBEsol, from the elastic constants"], "in_general": "The elastic constants, from strained cells in the ground state's own method, give the speeds and the Debye temperature. Cahill's model gives the conductivity of a glass, and Slack's formula a rough one for the crystal, with no scattering calculated and the anharmonicity guessed from Poisson's ratio. In our test on 51 measured crystals, with r²SCAN's elastic constants, Slack's was typically off by a factor of 2.6, either way. The ground state's own program gives the stresses. Our own scripts fit the elastic constants to them, and apply the published formulas.", "caveats": ["The ground state's runs didn't search the filling of the open d or f shell, so a state of lower energy, perhaps with a gap, may have been missed."]}, "caution": "Some of these results are doubtful; see the notes after them.", "structure": {"cell": {"a": 11.418, "b": 5.302, "c": 8.89}, "sites": [["Ba", "4c", 0.1847, 0.25, 0.0185], ["Fe", "8d", 0.0052, 0.0011, 0.3495], ["Se", "4c", 0.1172, 0.25, 0.5076], ["Se", "4c", 0.3592, 0.25, 0.7256], ["Se", "4c", 0.3904, 0.25, 0.3085]], "relaxed_in": "PBEsol", "starting_structure": "a measured one from the Crystallography Open Database"}, "values": {"longitudinal_sound_speed_of_a_polycrystal_in_km/s": 3.39, "shear_sound_speed_of_a_polycrystal_in_km/s": 1.86, "Debye_mean_of_the_sound_speeds_in_km/s": 2.02, "highest_sound_speed_in_any_direction_in_km/s": 4.36, "lowest_sound_speed_in_any_direction_in_km/s": 1.5, "acoustic_impedance_of_a_polycrystal_in_MRayl": 20.3, "Debye_temperature_from_the_elastic_constants_in_K": 213, "least_lattice_thermal_conductivity_at_300_K_by_Cahill's_model_in_W/(m_K)": 0.48, "lattice_thermal_conductivity_at_300_K_by_Slack's_formula_in_W/(m_K)": null}, "notes_on_the_results": {"notes": ["Sound, from the elastic constants by the DFT code's PBEsol: in a polycrystal 3.39 km/s lengthwise and 1.86 in shear, from a bulk modulus of 41.3 GPa, a shear modulus of 20.7 GPa and a density of 6.00 g/cm³. Its acoustic impedance is 20.3 MRayl.", "The three waves' speeds in km/s are 2.77, 1.82 and 1.50 along a; 4.36, 2.28 and 1.82 along b; 3.33, 2.28 and 1.50 along c. Over all directions they range from 1.50 to 4.36.", "Debye temperature: 213 K, from a mean speed of 2.02 km/s, which is over the single crystal's directions and weights the slowest waves most.", "Cahill's model gives 0.48 W/(m K) at 300 K for the conductivity that its lattice would have as a glass, which is roughly the least that it could have.", "In PBEsol it is a metal, whose electrons carry and scatter heat, so Slack's estimate is left out.", "A strain moves atoms by up to 0.14 Å, so a constant may depend on the strain's size."]}, "run_times": {"this_calculation": ["PBEsol relaxation in a fixed cell for the elastic constants, 19 runs (48 atoms, 72 k-points, spin-polarised): from 11 min to 68 min (both of those: 6 steps) on 16 vCPUs, summing to 9.5 h.", "PBEsol single point for the elastic constants (48 atoms, 72 k-points, spin-polarised): 4.7 min on 16 vCPUs (Intel Xeon).", "Together these used 153 vCPU-hours."]}}